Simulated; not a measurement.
{"formula": "Gd2SiBr2", "space_group": "P-3m1", "property": "Bader charges", "method": {"name": "r²SCAN+rVV10, with Bader's analysis of the density", "program": "our DFT code", "known_error": "In our tests on over 100 crystals, our DFT code's and VASP's mean charges of an element differed by 0.01 e in the median, and by about 0.3 e at most, in perchlorates, where our DFT code's match a calculation with all the electrons."}, "notes": ["A Bader charge is not an oxidation state: in a salt it's usually smaller, and in an alloy it also counts how the atoms share the space.", "Our own script averages the atoms' charges, and gives any maximum of the density on a bond between two like atoms of a non-metal or metalloid to those atoms.", "The remaining notes are on the crystal's structure and ground state.", "r²SCAN+rVV10 can choose the wrong magnetic order, or give one to a crystal that really has none."], "caution": "The crystal's structure or ground state is in some doubt; see the notes after the results.", "structure": {"cell": {"a": 4.147, "c": 9.848}, "sites": [["Gd", "2d", "1/3", "2/3", 0.1642], ["Si", "1a", 0, 0, 0], ["Br", "2d", "1/3", "2/3", 0.6574]], "relaxed_in": "r²SCAN+rVV10", "starting_structure": "a calculated one from the Alexandria database"}, "values": {"mean_charges_e": {"Gd": 1.69, "Si": -1.92, "Br": -0.73}, "mean_basin_volumes_Å3": {"Gd": 18.5, "Si": 33.2, "Br": 37.9}}, "ground_state": {"method": "r²SCAN+rVV10", "program": "our DFT code", "energy_above_hull_meV_per_atom": 0, "magnetic_order": "antiferromagnetic"}, "notes_on_the_results": {"notes": ["The remaining notes are on the crystal's structure and ground state.", "In r²SCAN+rVV10, a gap as narrow as this crystal's is often half the real one, or less."]}, "run_times": {"this_property": ["Our DFT code, r²SCAN+rVV10 single point with Bader charges (10 atoms, 288 k-points, spin-polarised): 61 s on 16 vCPUs (Intel Xeon)."]}}